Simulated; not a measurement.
{"formula": "La2Pd3Ga4Sn", "space_group": "P-4m2", "property": "Bader charges", "method": {"name": "r²SCAN, with Bader's analysis of the density", "program": "our DFT code", "known_error": "In our tests on over 100 crystals, our DFT code's and VASP's mean charges of an element differed by 0.01 e in the median, and by about 0.3 e at most, in perchlorates, where our DFT code's match a calculation with all the electrons."}, "notes": ["Sites are numbered by element in the order of the structure's list, and are given only where an element's atoms differ by 0.05 e or more.", "A Bader charge is not an oxidation state: in a salt it's usually smaller, and in an alloy it also counts how the atoms share the space.", "Our own script averages the atoms' charges, and gives any maximum of the density on a bond between two like atoms of a non-metal or metalloid to those atoms.", "Electrons between the atoms, as in an electride, count as an atom's unless the density has a maximum there.", "The values leave out spin–orbit coupling."], "structure": {"cell": {"a": 4.354, "c": 10.78}, "sites": [["La", "2g", 0, 0.5, 0.2634], ["Pd", "1a", 0, 0, 0], ["Pd", "2g", 0, 0.5, 0.6218], ["Ga", "1c", 0.5, 0.5, 0.5], ["Ga", "1d", 0, 0, 0.5], ["Ga", "2g", 0, 0.5, 0.8504], ["Sn", "1b", 0.5, 0.5, 0]], "relaxed_in": "r²SCAN", "starting_structure": "a calculated one from the Alexandria database"}, "values": {"mean_charges_e": {"La": 1.57, "Pd": -1.01, "Ga": 0.01, "Sn": -0.15}, "charges_of_unlike_sites_e": {"Pd1": -0.8, "Pd2": -1.11, "Ga1": 0.14, "Ga2": 0.13, "Ga3": -0.12}, "mean_basin_volumes_Å3": {"La": 22.4, "Pd": 22.4, "Ga": 17.1, "Sn": 23.9}}, "ground_state": {"method": "r²SCAN", "program": "our DFT code", "energy_above_hull_meV_per_atom": 37, "magnetic_order": "none"}, "run_times": {"this_property": ["Our DFT code, r²SCAN single point with Bader charges (10 atoms, 432 k-points): 47 s on 4 vCPUs (AMD EPYC)."]}}